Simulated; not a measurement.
{"formula": "C18H12Cl2N2O4", "space_group": "P-1", "property": "spin–orbit splittings at the band edges", "method": {"name": "r²SCAN with spin–orbit coupling", "program": "dft", "known_error": "In our tests on 11 semiconductors with no atom heavier than tellurium, r²SCAN's split-off energies were typically 5% under the measured ones (in Carrier and Wei, arXiv:cond-mat/0403409), while its gaps are usually too narrow, and its spin splittings have had only one test against measurement (Sakano et al., arXiv:1205.3005)."}, "notes": ["The bands, and so the gap, were made self-consistent with spin–orbit coupling, with no atom moved.", "The crystal has an inversion, which with time reversal keeps every level twofold, so no band's spins are split.", "Coordinates of k are in the reciprocal axes of the conventional cell."], "caution": "The crystal's structure or ground state is in some doubt; see the notes after the results.", "structure": {"cell": {"a": 3.741, "b": 9.692, "c": 11.175, "alpha": 111.87, "beta": 92.17, "gamma": 97.51}, "sites": [["C", "2i", 0.0098, 0.0361, 0.0645], ["C", "2i", 0.1718, 0.1919, 0.1303], ["C", "2i", 0.2673, 0.399, 0.3314], ["C", "2i", 0.2652, 0.8605, 0.4875], ["C", "2i", 0.3227, 0.8953, 0.3777], ["C", "2i", 0.377, 0.278, 0.0736], ["C", "2i", 0.4567, 0.9746, 0.6182], ["C", "2i", 0.4747, 0.5747, 0.8516], ["C", "2i", 0.4745, 0.4877, 0.2797], ["H", "2i", 0.0473, 0.8063, 0.7022], ["H", "2i", 0.0983, 0.0191, 0.8734], ["H", "2i", 0.207, 0.4358, 0.4313], ["H", "2i", 0.3125, 0.5074, 0.8944], ["H", "2i", 0.4245, 0.2278, 0.9724], ["H", "2i", 0.4022, 0.3987, 0.6595], ["O", "2i", 0.0746, 0.7466, 0.4898], ["O", "2i", 0.4011, 0.9417, 0.7146], ["N", "2i", 0.1235, 0.2572, 0.2573], ["Cl", "2i", 0.1137, 0.7695, 0.2273]], "relaxed_in": "r²SCAN+rVV10", "starting_structure": "a measured one from the Crystallography Open Database"}, "values": {"r²SCAN_gap_without_the_coupling_eV": 0.99, "r²SCAN_gap_with_the_coupling_eV": 0.99, "valence_top_at": "near k = (0.19, −0.5, 0.36)", "conduction_bottom_at": "near k = (−0.5, 0.33, 0.25)", "valence_spin_splitting_meV": 0, "valence_spin_splitting_coefficient_α_eV_Å": 0, "conduction_spin_splitting_meV": 0, "conduction_spin_splitting_coefficient_α_eV_Å": 0}, "ground_state": {"method": "r²SCAN+rVV10", "program": "dft", "energy_above_hull_meV_per_atom": 308, "magnetic_order": "none"}, "notes_on_the_results": {"notes": ["Without the coupling, neither edge is a threefold level that lies clear of the other bands, so no split-off energy is given.", "The remaining notes are on the crystal's structure and ground state.", "Its volume ends 6% smaller than in the measured structure from which it began. The calculation leaves out thermal and zero-point expansion.", "In our tests on crystals of molecules, so narrow a gap in r²SCAN+rVV10 was typically 25 to 40% narrower than HSE06's, which may itself be too narrow."]}, "run_times": {"this_property": ["r²SCAN single point, 2 runs (38 atoms): 9 s (32 k-points) and 19 s (120 k-points) on 16 vCPUs (Intel Xeon).", "r²SCAN single point with band energies, 2 runs (38 atoms, 84 k-points): 18 s (bands at 53 k-points) and 32 s (bands at 194 k-points) on 16 vCPUs (Intel Xeon).", "r²SCAN+SOC single point with band energies (38 atoms, 48 k-points, with a search for the band edges over many further k-points): 26 s on 16 vCPUs (Intel Xeon).", "Together these used 28 vCPU-minutes."]}}